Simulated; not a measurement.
{"formula": "Ba3CaPu2O9", "space_group": "P-3m1", "property": "relaxed structure and formation energy", "method": {"name": "r²SCAN", "program": "dft", "known_error": "On compounds of Pa to Cm in our tests, with or without rVV10, it missed over 50 measured formation enthalpies by 0.07 to 0.08 eV per atom and 147 volumes by 2.2% on average."}, "notes": ["A learned potential took the relaxation's first steps, and DFT finished it. No distortion of lower symmetry was looked for, except any that an order of spins or orbitals brings, so the crystal may be unstable against one.", "The values with spin–orbit coupling rest on a further run, with no atom moved and the spins started along c. All the others leave it out. With Pa to Cm we haven't tested the coupling's effect on the formation energy against measurement, and it can differ much between functionals and between programs.", "The hull is built from a list of measured and predicted phases of these elements, in the same method. Most of those were relaxed by a learned potential and then loosely by DFT, which in a few left the potential's cell as it was.", "In our tests the cohesive energies of Th to Cm missed by up to 1 eV per atom.", "The density takes Pu's mass number as 244.", "A label such as Ba1 counts that element's sites, in the structure's order.", "The formation energy is relative to bcc Ba, fcc Ca, distorted δ-Pu (not its usual form, antiferromagnetic in r²SCAN, unlike the real metal) and O₂ molecules.", "Our list of phases has no other structure of this formula, so none was compared.", "A partly filled 5f shell has several states in r²SCAN, and a calculation can end in one that is up to 0.1 eV per atom above the lowest, with another gap and another ranking of the magnetic orders.", "The moments on plutonium are the spins alone, without the orbital moment, which opposes the spin and is usually as large or larger. The real moments on plutonium, and their order, may be quite different, or they may vanish.", "Plutonium has no stable isotope, so this crystal is radioactive.", "r²SCAN can choose the wrong magnetic order, or give one to a crystal that really has none."], "structure": {"cell": {"a": 6.146, "c": 7.536}, "sites": [["Ba", "1a", 0, 0, 0], ["Ba", "2d", "1/3", "2/3", 0.3464], ["Ca", "1b", 0, 0, 0.5], ["Pu", "2d", "1/3", "2/3", 0.8323], ["O", "3e", 0.5, 0, 0], ["O", "6i", 0.1742, 0.8258, 0.675]], "relaxed_in": "r²SCAN", "before_relaxation": {"source": "a calculated one from the Alexandria database", "space_group": "P-3m1", "cell": {"a": 6.182, "c": 7.595}, "sites": [["Ba", "1a", 0, 0, 0], ["Ba", "2d", "1/3", "2/3", 0.3499], ["Ca", "1b", 0, 0, 0.5], ["Pu", "2d", "1/3", "2/3", 0.8354], ["O", "3e", 0.5, 0, 0], ["O", "6i", 0.1747, 0.8253, 0.6762]]}}, "values": {"formation_energy_eV_per_atom": -3.177, "energy_above_hull_meV_per_atom": 17, "cohesive_energy_eV_per_atom": 5.86, "band_gap_eV": 1.07, "gap_is_direct": false, "least_direct_gap_eV": 1.09, "density_g_per_cm3": 7.3, "volume_Å3_per_atom": 16.44, "magnetic_order": "antiferromagnetic", "kind_of_order_is_decided_in_this_method": true, "net_moment_μB_per_formula_unit": 0.0, "formation_energy_with_spin_orbit_eV_per_atom": -3.229, "band_gap_with_spin_orbit_eV": 1.05, "dimensions_of_bonding": 3, "is_polar": false, "nearest_neighbours_Å": {"Pu–O": 2.07, "Ca–O": 2.28, "Ba–O": 3.0}, "neighbours": {"Ba1": "12 O at 3.07 Å [BaO₁₂ cuboctahedron]", "Ba2": "12 O (3 at 3.00, 6 at 3.08 and 3 at 3.16 Å) [BaO₁₂ cuboctahedron]", "Ca": "6 O at 2.28 Å [CaO₆ octahedron]", "Pu": "6 O (3 at 2.07 and 3 at 2.18 Å) [PuO₆ octahedron]", "O1": "2 Pu at 2.18 Å (180° apart) and 4 Ba (2 at 3.07 and 2 at 3.16 Å)", "O2": "1 Pu at 2.07 Å, 1 Ca at 2.28 Å and 4 Ba (1 at 3.00, 1 at 3.07 and 2 at 3.08 Å)"}, "shortest_distances_of_other_pairs_Å": {"Ba–Pu": 3.66, "Ba–Ca": 3.73}, "lowest_mixture_of_other_formulas": [{"formula": "Ba2CaPuO6", "space_group": "P2_1/c", "share_of_atoms": 0.667, "formation_energy_eV_per_atom": -3.121, "structure_is_by_analogy": true}, {"formula": "BaPuO3", "space_group": "Pnma", "share_of_atoms": 0.333, "formation_energy_eV_per_atom": -3.34, "structure_is_from": "the Materials Project"}], "energy_above_that_mixture_meV_per_atom": 17}, "notes_on_the_results": {"notes": ["Through its 12 O, Ba1 shares faces with 6 Ba, 2 Ca and 6 Pu, and corners with 12 Ba. Through its 12 O, Ba2 shares faces with 6 Ba, 3 Ca and 5 Pu, and corners with 12 Ba. Through its 6 O, Ca shares faces with 8 Ba, and corners with 6 Pu. Through its 6 O, Pu shares faces with 8 Ba, and corners with 3 Ca and 3 Pu (Pu–O–Pu 180°).", "The band gap is indirect, from M to K. The least direct gap lies at M. r²SCAN puts the filled 5f levels of plutonium too high and the empty ones too low, so the real gap may be much wider than r²SCAN's, as it was by 1.5 to 2 eV in our tests of three dioxides."]}, "run_times": {"relaxation_and_ground_state": ["The learned potential PET-OMat, first guess at the structure, which DFT may not use (15 atoms): 9 s on 4 vCPUs (AMD EPYC).", "r²SCAN single point, 7 runs (15 atoms): from 16 s (100 k-points, light settings) to 93 s (144 k-points, spin-polarised) on 4 vCPUs (Intel Xeon), summing to 6.4 min.", "r²SCAN single point, 14 runs (spin-polarised): from 10 s (30 atoms, 50 k-points, light settings) to 4.2 min (30 atoms, 72 k-points, light settings) on 16 vCPUs, summing to 19 min.", "r²SCAN relaxation (15 atoms, 100 k-points, spin-polarised, 7 steps): 42 s on 16 vCPUs (AMD EPYC).", "r²SCAN single point with band energies, 2 runs (15 atoms, 144 k-points, spin-polarised): 15 s (bands at 15 k-points) and 48 s (bands at 39 k-points) on 16 vCPUs.", "r²SCAN single point with band energies (15 atoms, 36 k-points, bands at 11 k-points, spin-polarised): 56 s on 4 vCPUs (Intel Xeon).", "r²SCAN+SOC single point with band energies (15 atoms, 36 k-points, bands at 11 k-points): 1.9 min on 16 vCPUs (Intel Xeon).", "Together these used 6.6 vCPU-hours."]}}